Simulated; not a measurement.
{"formula": "Sr3FeSn2O9", "space_group": "P-3m1", "property": "plasma frequency and Fermi velocity", "method": {"name": "r²SCAN+U (U = 2.5 eV on Fe)", "program": "The DFT code and BoltzTraP2 26.3.1", "known_error": "In our tests on 28 metals, its plasma frequencies missed the measured ones by 13% in the median and were mostly too high, most of all in the magnets Fe and FeSn, at 1.7 and 2.6 times the measured."}, "notes": ["BoltzTraP2 interpolated the bands from 336 irreducible k-points. The sums over the Fermi surface are at 300 K, without spin–orbit coupling. The plasma frequency is Drude's, unscreened. All electrons are taken to have one mean free path λ, which isn't calculated. Correlations that make electrons heavier are left out.", "These figures depend on the U, and this method can leave a real Mott insulator metallic.", "These are the figures of the magnetic order that is given, and can change much with that order.", "The remaining notes are on the crystal's structure and ground state.", "r²SCAN+U can choose the wrong magnetic order, or give one to a crystal that really has none."], "caution": "The crystal's structure or ground state is in some doubt; see the notes after the results.", "values": {"plasma_frequency_eV": 1.43, "rms_fermi_velocity_1e5_m_per_s": 3.89, "resistivity_times_mean_free_path_1e-16_ohm_m2": 95.9, "lowest_plasma_frequency_eV": 0.91, "highest_plasma_frequency_eV": 1.63, "resistivity_times_mean_free_path_along_best_axis_1e-16_ohm_m2": 74.2, "resistivity_times_mean_free_path_along_worst_axis_1e-16_ohm_m2": 230, "spin_polarisation_of_current_percent": 100}, "structure": {"cell": {"a": 5.646, "c": 6.941}, "sites": [["Sr", "1a", 0, 0, 0], ["Sr", "2d", "1/3", "2/3", 0.3413], ["Fe", "1b", 0, 0, 0.5], ["Sn", "2d", "1/3", "2/3", 0.8294], ["O", "3e", 0.5, 0, 0], ["O", "6i", 0.163, 0.837, 0.6599]], "relaxed_in": "r²SCAN+U (U = 2.5 eV on Fe)", "starting_structure": "a calculated one from the Alexandria database"}, "ground_state": {"method": "r²SCAN+U", "program": "dft", "energy_above_hull_meV_per_atom": 58, "magnetic_order": "ferromagnetic", "kind_of_order_is_decided_in_this_method": false}, "notes_on_the_results": {"notes": ["The plasma frequency is 1.63 eV in the ab plane and 0.91 along c, with a root mean square of 1.43.", "The resistivity times λ is 74.2 × 10⁻¹⁶ Ω m² in the ab plane and 230 along c, with a harmonic mean of 95.9.", "The mean plasma frequency is 1.43 eV for the majority spin and 0.00 eV for the minority spin, which add in squares. In these sums the two spins have 0.07 and 0.00 states per eV and atom. With one relaxation time, the current's spin polarisation is 100%, in favour of the majority spin.", "The remaining notes are on the crystal's structure and ground state.", "The magnetic order is undecided, since the lowest states are too close to rank with confidence.", "The Fe ions lie on a symmetry axis and, by a rough count from the net moment, may have their d level partly filled, and no run started from a Jahn–Teller distortion that alternates from ion to ion. So r²SCAN+U could have missed a gap that needs such a distortion, or an order of the orbitals or charges.", "The ground state's Fermi level lies about 0.5 eV below a gap of about 1.6 eV, with 1 hole between them for every 15 atoms.", "The crystal comes out as a metal with its U, which suits insulators: a U favours moments, and an order of charges or orbitals that would open a gap can be missed."]}, "run_times": {"this_property": ["r²SCAN+U single point with band energies, 5 runs (15 atoms, 600 k-points, spin-polarised): from 27 s (bands at 55 k-points) to 65 s (bands at 320 k-points) on 16 vCPUs (AMD EPYC), summing to 3.3 min.", "BoltzTraP2, band interpolation and Boltzmann transport, 3 runs (15 atoms, 8 bands): from 3 s (55 irreducible k-points) to 4 s (336 irreducible k-points) on 4 vCPUs (AMD EPYC), summing to 10 s.", "Together these used 54 vCPU-minutes."]}}